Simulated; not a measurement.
{"formula": "C12H12BBrCdN8", "space_group": "P4/n", "property": "band gap under pressure", "method": {"name": "r²SCAN+rVV10, from cells of slightly less and more volume with the shape and atoms relaxed, at 0 K", "program": "dft", "known_error": "In our tests of r²SCAN on nine mostly stiff crystals without moments, the gap's dE/d ln V was on average 1.0 eV from the measured one and its dE/dP 7 meV per GPa, though a soft crystal's error per GPa can be many times that."}, "notes": ["The remaining notes are on the crystal's structure and ground state.", "The gap in r²SCAN+rVV10 is typically 20 to 30% too narrow, by our tests."], "caution": "The crystal's structure or ground state is in some doubt; see the notes after the results.", "structure": {"origin_choice": 2, "cell": {"a": 11.219, "c": 5.869}, "sites": [["Cd", "2c", 0.25, 0.25, 0.3049], ["B", "2a", 0.25, 0.75, 0], ["C", "8g", 0.0143, 0.6436, 0.6068], ["C", "8g", 0.0312, 0.7824, 0.8582], ["C", "8g", 0.1283, 0.6389, 0.6879], ["N", "8g", 0.0455, 0.266, 0.2853], ["N", "8g", 0.1389, 0.7277, 0.8496], ["H", "8g", 0.0106, 0.8551, 0.9715], ["H", "8g", 0.0283, 0.4084, 0.5243], ["H", "8g", 0.0818, 0.7978, 0.3552], ["Br", "2c", 0.25, 0.25, 0.7854]], "relaxed_in": "r²SCAN+rVV10", "starting_structure": "a measured one from the Crystallography Open Database"}, "values": {"gap_slope_with_pressure_meV_per_GPa": null, "gap_slope_with_log_volume_eV": null, "least_direct_gap_slope_with_log_volume_eV": null, "hydrostatic_bulk_modulus_GPa": null}, "ground_state": {"method": "r²SCAN+rVV10", "program": "dft", "energy_above_hull_meV_per_atom": 166, "band_gap_eV": 4.69, "magnetic_order": "none"}, "notes_on_the_results": {"notes": ["Under pressure the cell's shape doesn't follow smoothly, so the numbers that follow may be far off, and don't count as results. With 2% less and more volume (steps of 0.02 in ln V), and the shape and atoms relaxed, the pressure changes by +0.50 and −0.31 GPa, which is a bulk modulus of 20.2 GPa. Each 1% of volume changes a by 0.06% and c by 0.89%. The r²SCAN+rVV10 gap changes by −50 meV when squeezed and by +17 meV when stretched. Those make no single slope, as the top of the valence bands moves to another k-point when stretched. The squeezed side alone gives a dE/d ln V of 2.51 eV and the stretched side 0.87, and neither counts as a result. The least direct gap changes by +25 meV when squeezed and by −17 meV when stretched, so its dE/d ln V is −1.05 eV and its dE/dP is 52.1 meV per GPa.", "The remaining notes are on the crystal's structure and ground state.", "Its volume ends 9% smaller and its cell's c ends 12% shorter than in the measured structure from which it began.", "The crystal's strongest bonds, judged by their lengths, formed layers before its relaxation, and now form a three-dimensional network."]}, "run_times": {"this_property": ["r²SCAN+rVV10 relaxation in a fixed cell, 7 runs (70 atoms, 72 k-points): from 18 s (4 steps) to 1.8 min (6 steps) on 16 vCPUs, summing to 7.5 min.", "r²SCAN+rVV10 single point with band energies, 3 runs (70 atoms, 12 k-points): from 19 s (bands at 16 k-points) to 21 s (bands at 15 k-points) on 16 vCPUs (Intel Xeon), summing to 59 s.", "Together these used 2.3 vCPU-hours."]}}